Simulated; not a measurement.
{"formula": "Sr2B2O5", "space_group": "Immm", "property": "spin–orbit splittings at the band edges", "method": {"name": "r²SCAN with spin–orbit coupling", "program": "dft", "known_error": "In our tests on 11 semiconductors with no atom heavier than tellurium, r²SCAN's split-off energies were typically 5% under the measured ones (in Carrier and Wei, arXiv:cond-mat/0403409), while its gaps are usually too narrow, and its spin splittings have had only one test against measurement (Sakano et al., arXiv:1205.3005)."}, "notes": ["The bands, and so the gap, were made self-consistent with spin–orbit coupling, with no atom moved.", "The crystal has an inversion, which with time reversal keeps every level twofold, so no band's spins are split.", "The remaining notes are on the crystal's structure and ground state.", "The gap in r²SCAN is typically 20 to 30% too narrow, by our tests."], "caution": "The crystal's structure or ground state is in some doubt; see the notes after the results.", "structure": {"cell": {"a": 3.771, "b": 5.58, "c": 13.446}, "sites": [["Sr", "4i", 0, 0, 0.3227], ["B", "4i", 0, 0, 0.1026], ["O", "2a", 0, 0, 0], ["O", "8l", 0, 0.2126, 0.1538]], "relaxed_in": "r²SCAN", "starting_structure": "a calculated one from the Alexandria database"}, "values": {"r²SCAN_gap_without_the_coupling_eV": 3.62, "r²SCAN_gap_with_the_coupling_eV": 3.62, "valence_top_at": "Γ", "conduction_bottom_at": "Γ", "valence_spin_splitting_meV": 0, "valence_spin_splitting_coefficient_α_eV_Å": 0, "conduction_spin_splitting_meV": 0, "conduction_spin_splitting_coefficient_α_eV_Å": 0}, "ground_state": {"method": "r²SCAN", "program": "dft", "energy_above_hull_meV_per_atom": 91, "magnetic_order": "none"}, "notes_on_the_results": {"notes": ["Without the coupling, neither edge is a threefold level that lies clear of the other bands, so no split-off energy is given.", "The remaining notes are on the crystal's structure and ground state.", "Another structure of this formula, a measured one (COD 1510800) in space group P2_1/c, lies 88 meV per atom below the crystal."]}, "run_times": {"this_property": ["r²SCAN+SOC single point with band energies (9 atoms, 64 k-points, with a search for the band edges over many further k-points): 9 s on 16 vCPUs (Intel Xeon)."]}}